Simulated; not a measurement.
{"formula": "Ba2NbS4", "space_group": "I4/mmm", "property": "band gap", "method": {"name": "HSE06, without phonons or spin–orbit coupling", "program": "dft", "known_error": "In our tests HSE06 left no gap in two magnets that are measured to have one of about 1 eV or more."}, "notes": ["The calculation keeps the crystal's symmetry, so it could miss a gap that needs orbitals or charges to order, or atoms to pair.", "Spin–orbit coupling, which is left out, can open a gap in a partly filled 4d or 5d shell.", "An atomic sphere holds only a third to three quarters of a 4d or 5d ion's spin.", "The remaining notes are on the crystal's structure and ground state.", "r²SCAN+rVV10 can give a metal moments that are too large, or that the real one lacks, and can choose the wrong order."], "structure": {"cell": {"a": 4.793, "c": 15.812}, "sites": [["Ba", "4e", 0, 0, 0.357], ["Nb", "2a", 0, 0, 0], ["S", "4c", 0, 0.5, 0], ["S", "4e", 0, 0, 0.1621]], "relaxed_in": "r²SCAN+rVV10", "starting_structure": "a calculated one from the Alexandria database"}, "values": {"band_gap_eV": 0.0, "sizes_of_the_largest_moments_within_atomic_spheres_μB": {"Nb": 0.35}}, "ground_state": {"method": "r²SCAN+rVV10", "program": "dft", "energy_above_hull_meV_per_atom": 15, "band_gap_eV": 0.0, "magnetic_order": "antiferromagnetic"}, "run_times": {"this_property": ["HSE06 single point with band energies (14 atoms, 50 k-points, bands at 4 k-points, spin-polarised): 45 s on 16 vCPUs (AMD EPYC).", "HSE06 single point with band energies (14 atoms, 50 k-points, bands at 4 k-points, spin-polarised): 47 s on 32 vCPUs (AMD EPYC).", "PBEsol+U single point, 3 runs (14 atoms, 9 k-points, spin-polarised): 7 to 8 s each on 4 vCPUs (AMD EPYC), summing to 23 s.", "PBEsol+U search for the lowest filling of the orbitals (14 atoms, 9 k-points, spin-polarised, light settings): 83 s on 4 vCPUs (AMD EPYC).", "PBEsol+U single point, 2 runs (14 atoms, 9 k-points, spin-polarised): 8 to 9 s each on 4 vCPUs (AMD EPYC).", "Together these used 45 vCPU-minutes."]}}